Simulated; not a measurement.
{"formula": "LiV2Br8", "space_group": "C2/m", "property": "relaxed structure and formation energy", "method": {"name": "r²SCAN+U+rVV10 (U = 1 eV on V)", "program": "dft", "known_error": "On oxides and halides with a U in our tests, it missed measured formation enthalpies by 0.03 eV per atom and volumes by 2% on average. Its competing phases and elements may have used any of our builds. Put on one zero, their energies agreed within 0.13 meV per atom in nine of ten, but about one magnetic run in fifty ended in another state."}, "notes": ["A learned potential took the relaxation's first steps, and DFT finished it. No distortion of lower symmetry was looked for, except any that an order of spins or orbitals brings, so the crystal may be unstable against one.", "The hull is built from a list of measured and predicted phases of these elements, in the same method. Most of those were relaxed by a learned potential and then loosely by DFT, which in a few left the potential's cell as it was.", "The energies of the metals with a U, and of O₂, F₂ and Cl₂, each have a shift that is fitted to measured formation enthalpies.", "The states at the Fermi level are averaged over about 0.1 eV.", "A label such as Br1 counts that element's sites, in the structure's order.", "The formation energy is relative to bcc Li, V's fitted energy and solid Br₂.", "Our list of phases has no other structure of this formula, so none was compared.", "r²SCAN+U+rVV10 can choose the wrong magnetic order, or give one to a crystal that really has none."], "caution": "Some of these results are doubtful; see the notes after them.", "structure": {"cell": {"a": 13.722, "b": 7.718, "c": 6.387, "beta": 91.5}, "sites": [["Li", "2a", 0, 0, 0], ["V", "4i", 0.1716, 0, 0.6277], ["Br", "4i", 0.1679, 0, 0.2623], ["Br", "4i", 0.3302, 0, 0.7569], ["Br", "8j", 0.0851, 0.2395, 0.7554]], "relaxed_in": "r²SCAN+U+rVV10 (U = 1 eV on V)", "before_relaxation": {"source": "a calculated one from the Alexandria database", "space_group": "C2/m", "cell": {"a": 12.07, "b": 10.776, "c": 6.621, "beta": 91.14}, "sites": [["Li", "2a", 0, 0, 0], ["V", "4i", 0.2059, 0, 0.6502], ["Br", "4i", 0.1942, 0, 0.298], ["Br", "4i", 0.3887, 0, 0.76], ["Br", "8j", 0.1102, 0.1713, 0.7839]]}}, "values": {"formation_energy_eV_per_atom": -0.97, "energy_above_hull_meV_per_atom": 108, "band_gap_eV": 0.0, "states_at_fermi_level_per_eV_per_atom": 0.29, "unenhanced_sommerfeld_coefficient_mJ_per_K2_per_mol_of_atoms": 0.69, "density_g_per_cm3": 3.67, "volume_Å3_per_atom": 30.74, "magnetic_order": "ferromagnetic", "kind_of_order_is_decided_in_this_method": true, "net_moment_μB_per_formula_unit": 3.0, "dimensions_of_bonding": 1, "is_polar": false, "nearest_neighbours_Å": {"V–Br": 2.31, "Li–Br": 2.71}, "neighbours": {"Li": "6 Br (4 at 2.71 and 2 at 2.81 Å) [LiBr₆ octahedron, angles 86 to 94°]", "V": "4 Br (1 at 2.31, 1 at 2.33 and 2 at 2.35 Å) [VBr₄ tetrahedron, angles 104 to 111°]", "Br1": "1 V at 2.33 Å and 1 Li at 2.81 Å", "Br2": "1 V at 2.31 Å", "Br3": "1 V at 2.35 Å and 1 Li at 2.71 Å"}, "shortest_distances_of_other_pairs_Å": {"Li–V": 3.39}, "lowest_mixture_of_other_formulas": [{"formula": "VBr3", "space_group": "P-1", "share_of_atoms": 0.727, "formation_energy_eV_per_atom": -1.048, "structure_is_by_analogy": true}, {"formula": "LiBr", "space_group": "Fm-3m", "share_of_atoms": 0.182, "formation_energy_eV_per_atom": -1.736, "structure_is_from": "the Materials Project"}, {"formula": "Br2", "share_of_atoms": 0.091}], "energy_above_that_mixture_meV_per_atom": 108}, "notes_on_the_results": {"notes": ["The crystal's relaxation moved far from the starting structure.", "Through its 6 Br, Li shares edges with 2 V, and corners with 2 V. Through its 4 Br, V shares an edge with 1 Li, and a corner with 1 Li.", "The strongest bonds, judged by their lengths, form chains, and the shortest contact between those is Br–Br at 3.86 Å.", "Occupations of the d shells' natural orbitals, out of 1 for each spin, with U = 1 eV on V: V, majority 0.99, 0.74, 0.31, 0.30, 0.28 and minority 0.22 × 3, 0.12, 0.10.", "The electrons with a U may settle in several states, and this is the lowest that a search found in this cell.", "Its Fermi level lies about 0.3 eV below a gap of about 1.1 eV, with 1 hole between them for every 11 atoms.", "The crystal comes out as a metal with its U, which suits insulators: a U favours moments, and an order of charges or orbitals that would open a gap can be missed."]}, "run_times": {"relaxation_and_ground_state": ["The learned potential PET-OMat, first guess at the structure, which DFT may not use (11 atoms): 12 s on 4 vCPUs (AMD EPYC).", "r²SCAN+U+rVV10 single point, 5 runs (11 atoms): from 13 s (90 k-points, light settings) to 25 s (24 k-points, spin-polarised) on 4 vCPUs (Intel Xeon), summing to 91 s.", "r²SCAN+U+rVV10 single point, 21 runs (spin-polarised, light settings): from 7 s (11 atoms, 64 k-points) to 56 s (22 atoms, 32 k-points) on 16 vCPUs, summing to 6.5 min.", "r²SCAN+U+rVV10 search for the lowest filling of the orbitals, 2 runs (11 atoms, spin-polarised, light settings): 34 s (9 k-points) and 4.5 min (8 k-points) on 4 vCPUs (Intel Xeon).", "r²SCAN+U+rVV10 relaxation, 4 runs (spin-polarised): from 36 s (22 atoms, 128 k-points, 5 steps) to 57 s (11 atoms, 96 k-points, 11 steps) on 16 vCPUs, summing to 2.9 min.", "r²SCAN+U+rVV10 single point with band energies, 2 runs (11 atoms, 256 k-points, spin-polarised): 20 s (bands at 198 k-points) and 22 s (bands at 5 k-points) on 16 vCPUs.", "Together these used 3.1 vCPU-hours."]}}